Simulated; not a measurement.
{"formula": "Ca2Pd4Ge3Sb", "space_group": "P-4m2", "property": "plasma frequency and Fermi velocity", "method": {"name": "r²SCAN", "program": "The DFT code and BoltzTraP2 26.3.1", "known_error": "In our tests on 28 metals, its plasma frequencies missed the measured ones by 13% in the median and were mostly too high, most of all in the magnets Fe and FeSn, at 1.7 and 2.6 times the measured."}, "notes": ["BoltzTraP2 interpolated the bands from 252 irreducible k-points. The sums over the Fermi surface are at 300 K, without spin–orbit coupling. The plasma frequency is Drude's, unscreened. All electrons are taken to have one mean free path λ, which isn't calculated. Correlations that make electrons heavier are left out."], "structure": {"cell": {"a": 4.37, "c": 10.364}, "sites": [["Ca", "2g", 0, 0.5, 0.2409], ["Pd", "1a", 0, 0, 0], ["Pd", "1b", 0.5, 0.5, 0], ["Pd", "2g", 0, 0.5, 0.645], ["Ge", "1c", 0.5, 0.5, 0.5], ["Ge", "2g", 0, 0.5, 0.8811], ["Sb", "1d", 0, 0, 0.5]], "relaxed_in": "r²SCAN", "starting_structure": "a calculated one from the Alexandria database"}, "values": {"plasma_frequency_eV": 4.77, "rms_fermi_velocity_1e5_m_per_s": 6.46, "resistivity_times_mean_free_path_1e-16_ohm_m2": 14.6, "lowest_plasma_frequency_eV": 2.59, "highest_plasma_frequency_eV": 5.54, "resistivity_times_mean_free_path_along_best_axis_1e-16_ohm_m2": 10.8, "resistivity_times_mean_free_path_along_worst_axis_1e-16_ohm_m2": 49.1}, "ground_state": {"method": "r²SCAN", "program": "dft", "energy_above_hull_meV_per_atom": 59, "magnetic_order": "none"}, "notes_on_the_results": {"notes": ["The plasma frequency is 5.54 eV in the ab plane and 2.59 along c, with a root mean square of 4.77. On their own k-mesh, these sums have 0.41 states per eV and atom at the Fermi level.", "The resistivity times λ is 10.8 × 10⁻¹⁶ Ω m² in the ab plane and 49.1 along c, with a harmonic mean of 14.6."]}, "run_times": {"this_property": ["r²SCAN single point with band energies (10 atoms, 256 k-points, bands at 50 k-points): 34 s on 4 vCPUs (AMD EPYC).", "r²SCAN single point with band energies, 4 runs (10 atoms, 256 k-points): from 16 s (bands at 115 k-points) to 35 s (bands at 320 k-points) on 16 vCPUs (AMD EPYC), summing to 1.8 min.", "BoltzTraP2, band interpolation and Boltzmann transport, 3 runs (10 atoms, 7 bands): from 5 s (50 irreducible k-points) to 7 s (252 irreducible k-points) on 4 vCPUs (AMD EPYC), summing to 19 s.", "Together these used 32 vCPU-minutes."]}}